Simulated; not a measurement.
{"formula": "PbTe", "space_group": "Fm-3m", "property": "surface energy and band edges", "of": {"face": "(1 1 1)", "termination": "half a plane of Pb, with Te at 1.87 Å beneath it as cut"}, "method": {"name": "r²SCAN+rVV10 on a slab, with HSE06 for the band edges that are marked so", "program": "dft", "known_error": "In our tests on ten faces, ionisation energies were on average 0.4 eV off in HSE06 and 0.8 in r²SCAN, and up to 1.1 and 1.7 too low (MgO), and seven faces' affinities 0.3 and 0.4 eV off on average, and up to 0.9 and 1.2; the surface energy is untested."}, "notes": ["The cut leaves half of one plane on each side, and a face that ends in a whole plane can have very different values. The measurements needn't be of this ending.", "The cut breaks 16.4 Pb–Te (3.25 Å) bonds per nm², for the two new faces together.", "The slab is bare and stoichiometric. A learned potential (PET-OMat) chose its cut and starting positions, from which r²SCAN+rVV10 relaxed it, with its middle held. A reconstruction may have been missed.", "The remaining notes are on the crystal's structure and ground state.", "The ground state's two gaps alone don't show whether spin–orbit coupling has inverted the bands.", "Without spin–orbit coupling, the gap in r²SCAN+rVV10 of a compound of Pb, Bi or Po can be far wider than the real one, as it is in PbTe and Bi₂Te₃.", "With spin–orbit coupling a gap in r²SCAN+rVV10 is usually too narrow, unless the bands are inverted, so it needn't be nearer the real one than the gap without."], "caution": "Some of these results are doubtful; see the notes after them.", "structure": {"cell": {"a": 6.49}, "sites": [["Pb", "4a", 0, 0, 0], ["Te", "4b", 0.5, 0.5, 0.5]], "relaxed_in": "r²SCAN+rVV10", "starting_structure": "a calculated one from the Materials Project", "slab": {"atoms": 24, "thickness_A": 22.5, "surface_cell": {"a": 4.59, "b": 7.95, "gamma": 90.0}}}, "values": {"surface_energy_J_per_m2": 0.48, "ionisation_energy_eV": 4.25, "electron_affinity_eV": 3.24, "ionisation_energy_hse06_eV": 4.3, "electron_affinity_hse06_eV": 3.16, "gap_at_face_eV": 1.02, "tensile_surface_stress_averaged_over_directions_N_per_m": 0.3, "outer_atoms_move_out_from_slab_middle_A": {"Pb": -0.41}}, "measured": ["The measured electron affinity is 4.6 ± 0.3 eV, by photoemission (Spicer and Lapeyre, Physical Review, 1965).", "A measured value depends on the face, and on how clean and flat the surface was.", "Measured on TePb (Fm-3m): electron affinity 4.6 eV (photoemission).", "Measured on PbTe (Fm-3m): electron affinity 4.7 eV.", "Measured on PbTe (Fm-3m): ionisation energy 4.9 eV (photoemission threshold).", "Measured on PbTe (Fm-3m): ionisation energy 5 eV (sum of gap and electron affinity).", "Measured on PbTe (Fm-3m): ionisation energy 5 eV (photoemission threshold)."], "ground_state": {"method": "r²SCAN+rVV10", "program": "dft", "energy_above_hull_meV_per_atom": 0, "magnetic_order": "none"}, "notes_on_the_results": {"notes": ["The values leave out spin–orbit coupling, which takes the crystal's gap from 1.02 to 0.09 eV, and can move both band edges. If it inverts the bands, the real face may have states that cross the gap.", "Another cut of this face gives 0.6 J/m².", "The remaining notes are on the crystal's structure and ground state.", "The crystal's relaxation began in space group Pnma with 8 atoms in the primitive cell, and ended within 0.03 Å of the higher symmetry of space group Fm-3m."]}, "run_times": {"this_property": ["The learned potential PET-OMat, first guess at the structure, which DFT may not use (2 atoms): 10 s on 4 vCPUs (Intel Xeon).", "The learned potential PET-OMat, screening and relaxations of candidate slabs, 3 runs (at most 128 atoms): from 21 s (1 face) to 39 s (8 faces) on 16 vCPUs, summing to 88 s.", "r²SCAN+rVV10 relaxation in a fixed cell, 2 runs (16 k-points, cell with vacuum): 51 s (10 atoms, 4 steps) and 84 s (14 atoms, 3 steps) on 4 vCPUs (AMD EPYC).", "r²SCAN+rVV10 relaxation in a fixed cell, 8 runs (cell with vacuum): from 52 s (16 atoms, 12 k-points, 4 steps) to 7.6 min (60 atoms, 6 k-points, 4 steps) on 16 vCPUs (AMD EPYC), summing to 24 min.", "r²SCAN+rVV10 single point, 12 runs: from 4 s (2 atoms, 200 k-points) to 90 s (22 atoms, 4 k-points, cell with vacuum) on 4 vCPUs, summing to 6.2 min.", "r²SCAN+rVV10 single point, 7 runs (cell with vacuum): from 28 s (24 atoms, 15 k-points) to 3.8 min (60 atoms, 8 k-points) on 16 vCPUs (AMD EPYC), summing to 9.3 min.", "r²SCAN+rVV10 single point with band energies, 5 runs (cell with vacuum): from 17 s (14 atoms, 25 k-points, bands at 17 k-points) to 6.8 min (60 atoms, 8 k-points, bands at 14 k-points) on 16 vCPUs (AMD EPYC), summing to 10 min.", "r²SCAN+rVV10 single point with band energies, 2 runs (2 atoms, bands at 1 k-point): 4 s (6×6×6 k-mesh) and 4 s (5×5×5 k-mesh) on 4 vCPUs (Intel Xeon).", "HSE06 single point with band energies (2 atoms, 6×6×6 k-mesh, bands at 1 k-point): 6 s on 16 vCPUs (AMD EPYC).", "HSE06 single point, 4 runs (cell with vacuum): from 32 s (10 atoms, 9 k-points) to 5.9 min (22 atoms, 4 k-points) on 16 vCPUs (AMD EPYC), summing to 13 min.", "HSE06 single point (44 atoms, 2 k-points, cell with vacuum): 11 min on 32 vCPUs (AMD EPYC).", "Together these used 22 vCPU-hours.", "These runs were for 5 cuts of its faces together."]}}